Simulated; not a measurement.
{"formula": "KAuCl4", "space_group": "P2_1/c", "property": "electric field gradients and quadrupole couplings", "method": {"name": "r²SCAN+rVV10", "program": "dft", "known_error": "These runs use's own PAW data, which differ from the ground state's."}, "notes": ["The gradients are for atoms at rest. Vzz is the tensor's principal value of largest size. A coupling is the size of eQVzz/h, for the isotope's tabulated quadrupole moment Q (Stone, IAEA, INDC(NDS)-0833, 2021). A site's number counts its element's sites in the structure's order.", "Spin–orbit coupling is left out, which can move the gradients at and beside Au. In our tests it moved some heavy elements' by next to nothing, and Bi's in Bi₂Se₃ by over half.", "The remaining notes are on the crystal's structure and ground state.", "In our tests on compounds of Rh, Ir, Pd, Pt or Au with oxygen or a halogen, the gap in r²SCAN+rVV10 was typically 30 to 50% narrower than HSE06's, which may itself be too wide."], "caution": "Some of these results are doubtful; see the notes after them.", "structure": {"cell": {"a": 8.537, "b": 6.308, "c": 12.076, "beta": 96.08}, "sites": [["K", "4e", 0.2085, 0.0504, 0.6816], ["Au", "2a", 0, 0, 0], ["Au", "2b", 0.5, 0, 0], ["Cl", "4e", 0.0995, 0.5494, 0.6831], ["Cl", "4e", 0.1334, 0.7035, 0.9512], ["Cl", "4e", 0.3275, 0.2415, 0.4287], ["Cl", "4e", 0.4921, 0.6587, 0.3281]], "relaxed_in": "r²SCAN+rVV10", "starting_structure": "a measured one from the Crystallography Open Database"}, "values": {"sites": {"K": {"Vzz_1e21_V_per_m2": -0.79, "asymmetry": 0.31, "isotope": "39K", "quadrupole_coupling_size_MHz": 1.15, "highest_NQR_line_MHz": 0.583}, "Au1": {"Vzz_1e21_V_per_m2": 1.32, "asymmetry": 0.89, "Vzz_axis": "at 75° to its shortest bond (to Cl)", "isotope": "197Au", "quadrupole_coupling_size_MHz": 17.5, "highest_NQR_line_MHz": 9.84}, "Au2": {"Vzz_1e21_V_per_m2": -1.73, "asymmetry": 0.81, "Vzz_axis": "at 15° to its shortest bond (to Cl)", "isotope": "197Au", "quadrupole_coupling_size_MHz": 22.8, "highest_NQR_line_MHz": 12.6}, "Cl1": {"Vzz_1e21_V_per_m2": 27.7, "asymmetry": 0.07, "isotope": "35Cl", "quadrupole_coupling_size_MHz": 54.8, "highest_NQR_line_MHz": 27.4}, "Cl2": {"Vzz_1e21_V_per_m2": 28.2, "asymmetry": 0.05, "isotope": "35Cl", "quadrupole_coupling_size_MHz": 55.7, "highest_NQR_line_MHz": 27.9}, "Cl3": {"Vzz_1e21_V_per_m2": 28.0, "asymmetry": 0.06, "isotope": "35Cl", "quadrupole_coupling_size_MHz": 55.3, "highest_NQR_line_MHz": 27.7}, "Cl4": {"Vzz_1e21_V_per_m2": 28.8, "asymmetry": 0.06, "isotope": "35Cl", "quadrupole_coupling_size_MHz": 57.0, "highest_NQR_line_MHz": 28.5}}}, "ground_state": {"method": "r²SCAN+rVV10", "program": "dft", "energy_above_hull_meV_per_atom": 0, "magnetic_order": "none"}, "notes_on_the_results": {"notes": ["By Löwdin's projections in the DFT code, Au1's d orbitals hold 9.24 electrons, and dxy + dx²−y² − (dxz + dyz)/2 − dz² is +0.19, with z along the axis of Vzz; Au2's d orbitals hold 9.23 electrons, and dxy + dx²−y² − (dxz + dyz)/2 − dz² is +0.30, with z along the axis of Vzz. These counts move charge from anions to cations, so they compare only between sites with like neighbours, and to about 0.03 electron. A positive imbalance makes Vzz more positive, but uneven p orbitals, which aren't counted, often outweigh it.", "The gradient at Au1 and Au2 is less sure than the known error says. Those of linear gold(I) were 11 to 38% too small, and those of square-planar gold(III) up to 1.9 mm/s off, most of all where the measured one is near zero.", "Where the asymmetry is near 1, Vzz's sign and axis say little."]}, "run_times": {"this_property": ["r²SCAN+rVV10 single point with electric field gradients (24 atoms, 60 k-points): 26 s on 4 vCPUs (Intel Xeon).", "r²SCAN+rVV10 single point (24 atoms, 60 k-points): 21 s on 16 vCPUs (AMD EPYC).", "Together these used 7.3 vCPU-minutes."]}}